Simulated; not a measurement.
{"formula": "K3NaO(NO2)2", "space_group": "Immm", "property": "Bader charges", "method": {"name": "r²SCAN, with Bader's analysis of the density", "program": "our DFT code", "known_error": "In our tests on over 100 crystals, our DFT code's and VASP's mean charges of an element differed by 0.01 e in the median, and by about 0.3 e at most, in perchlorates, where our DFT code's match a calculation with all the electrons."}, "notes": ["Sites are numbered by element in the order of the structure's list, and are given only where an element's atoms differ by 0.05 e or more.", "A Bader charge is not an oxidation state: in a salt it's usually smaller, and in an alloy it also counts how the atoms share the space.", "Our own script averages the atoms' charges, and gives any maximum of the density on a bond between two like atoms of a non-metal or metalloid to those atoms."], "structure": {"cell": {"a": 4.456, "b": 5.493, "c": 16.077}, "sites": [["K", "2a", 0, 0, 0], ["K", "4j", 0.5, 0, 0.3366], ["Na", "2c", 0.5, 0.5, 0], ["N", "4j", 0.5, 0, 0.1231], ["O", "2d", 0.5, 0, 0.5], ["O", "8l", 0, 0.3064, 0.3354]], "relaxed_in": "r²SCAN", "starting_structure": "a calculated one, made by putting other elements into a structure from the Materials Project or the Crystallography Open Database and relaxing it with the learned potential PET-OMat"}, "values": {"mean_charges_e": {"K": 0.84, "Na": 0.85, "N": 0.43, "O": -0.85}, "charges_of_unlike_sites_e": {"O1": -1.56, "O2": -0.67}, "mean_basin_volumes_Å3": {"K": 20.7, "Na": 10.6, "N": 12.4, "O": 18.6}}, "ground_state": {"method": "r²SCAN", "program": "our DFT code", "energy_above_hull_meV_per_atom": 55, "magnetic_order": "none"}, "notes_on_the_results": {"notes": ["The basins leave out 3% of the cell, where the density is under 0.001 electrons per bohr³.", "The remaining notes are on the crystal's structure and ground state.", "At its size, the gap in r²SCAN is typically 20 to 40% too narrow, by our tests, and can be under half the real one."]}, "run_times": {"this_property": ["Our DFT code, r²SCAN single point with Bader charges (11 atoms, 240 k-points): 27 s on 4 vCPUs (Intel Xeon)."]}}